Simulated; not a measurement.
{"formula": "Rb2TeCl6", "space_group": "Fm-3m", "property": "band gap under pressure", "method": {"name": "r²SCAN+rVV10, from cells of slightly less and more volume with the shape and atoms relaxed, at 0 K", "program": "dft", "known_error": "In our tests of r²SCAN on nine mostly stiff crystals without moments, the gap's dE/d ln V was on average 1.0 eV from the measured one and its dE/dP 7 meV per GPa, though a soft crystal's error per GPa can be many times that."}, "notes": ["The slopes leave out spin–orbit coupling, which can change them.", "The remaining notes are on the crystal's structure and ground state.", "The gap of a halide in r²SCAN+rVV10 is typically 25 to 35% too narrow, by our tests.", "With spin–orbit coupling a gap in r²SCAN+rVV10 is usually too narrow, so it needn't be nearer the real one than the gap without."], "caution": "The crystal's structure or ground state is in some doubt; see the notes after the results.", "values": {"gap_slope_with_pressure_meV_per_GPa": -111, "gap_slope_with_log_volume_eV": 2.0, "least_direct_gap_slope_with_log_volume_eV": 1.13, "hydrostatic_bulk_modulus_GPa": 17.9}, "structure": {"cell": {"a": 10.145}, "sites": [["Rb", "8c", 0.25, 0.25, 0.25], ["Te", "4a", 0, 0, 0], ["Cl", "24e", 0.2507, 0, 0]], "relaxed_in": "r²SCAN+rVV10", "starting_structure": "a measured one from the Crystallography Open Database"}, "ground_state": {"method": "r²SCAN+rVV10", "program": "dft", "energy_above_hull_meV_per_atom": 0, "band_gap_eV": 2.65, "band_gap_with_spin_orbit_eV": 2.55, "magnetic_order": "none"}, "notes_on_the_results": {"notes": ["With 2% less and more volume (steps of 0.02 in ln V), and the shape and atoms relaxed, the pressure changes by +0.39 and −0.33 GPa, which is a bulk modulus of 17.9 GPa.", "The r²SCAN+rVV10 gap changes by −40 meV when squeezed and by +40 meV when stretched, so dE/d ln V is 2.00 eV and dE/dP is −111.3 meV per GPa.", "The least direct gap changes by −22 meV when squeezed and by +23 meV when stretched, so its dE/d ln V is 1.13 eV and its dE/dP is −62.9 meV per GPa.", "The remaining notes are on the crystal's structure and ground state.", "Only estimates put some other structures of this formula higher, so one may still be lower. They rest on stored DFT results in the DFT code's r²SCAN, shifted by a fit to the scale of the DFT code's r²SCAN+rVV10. Only the shift depends on structures that a learned potential relaxed."]}, "run_times": {"this_property": ["r²SCAN+rVV10 relaxation in a fixed cell, 3 runs (9 atoms, 6×6×6 k-mesh): from 5 s (1 step) to 10 s (3 steps) on 16 vCPUs (AMD EPYC), summing to 23 s.", "r²SCAN+rVV10 single point with band energies, 3 runs (9 atoms, 4×4×4 k-mesh, bands at 9 k-points): 6 to 9 s each on 4 vCPUs (AMD EPYC), summing to 24 s.", "Together these used 7.7 vCPU-minutes."]}}